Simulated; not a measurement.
{"formula": "AgGaS2", "space_group": "I-42d", "property": "point defect", "of": {"defect": "S vacancy"}, "method": {"name": "DD-RSH-CAM supercell at one k-point, with the atoms held where r²SCAN left them after a search in PBEsol, and corrected for its size", "program": "VASP 6.6.1, with our DFT code for the band gap and the permittivities, and pydefect 0.10.1 for the correction", "known_error": "Seven anion vacancies' levels were 0.2 eV from measured ones on average."}, "notes": ["Charges from +2 to −2 were calculated, in a supercell of 48 atoms whose images lie 10.5 Å apart. There, at one mean-value k-point, away from Γ, VASP relaxed 13 defect structures with PBEsol, and then, with r²SCAN, the best at each charge that the defect held. A relaxation stops, often at its first step in the second functional, once it is predicted to gain under 4 meV more in the first or 8 meV in the second, and that gain is counted. One that runs out of steps may have up to 50 meV left. The size correction (after Kumagai and Oba) uses a static permittivity of 9.0 to 9.1 by axis.", "Only the nearest neighbours are listed, so longer bonds may be left out.", "The remaining notes are on the crystal's structure and ground state.", "r²SCAN puts Cu's and Ag's filled d levels too high, so such a compound's gap is typically 0.6 to 1.1 eV too narrow, and can close."], "caution": "Some of these results are doubtful; see the notes after them.", "structure": {"cell": {"a": 5.756, "c": 10.391}, "sites": [["Ag", "4a", 0, 0, 0], ["Ga", "4b", 0, 0, 0.5], ["S", "8d", 0.2893, 0.25, 0.125]], "relaxed_in": "r²SCAN", "starting_structure": "a measured one from the Crystallography Open Database"}, "values": {"host_band_gap_eV": 2.79, "stable_charges": [2, 0, -1, -2], "transition_levels": [{"charges": "+2/0", "above_valence_band_eV": 1.19, "below_conduction_band_eV": 1.6}, {"charges": "0/-1", "above_valence_band_eV": 2.25, "below_conduction_band_eV": 0.54}, {"charges": "-1/-2", "above_valence_band_eV": 2.71, "below_conduction_band_eV": 0.09}]}, "ground_state": {"method": "r²SCAN", "program": "our DFT code", "energy_above_hull_meV_per_atom": 0, "magnetic_order": "none"}, "notes_on_the_results": {"notes": ["VASP then ran DD-RSH-CAM on six of the defect's structures and on the perfect cell, with the atoms held. Those are the states that were stable in r²SCAN or might become so, and the hybrid hasn't tested any other charge. The valence-band top is the perfect cell's highest level, moved by r²SCAN's step from its k-point to the true top, and the gap of 2.8 eV is DD-RSH-CAM's by our DFT code. DD-RSH-CAM's share of exact exchange falls from 100% at short range to 16% at long range, which is the inverse of the crystal's electronic permittivity, and is half way between at 0.4 Å.", "As the Fermi level rises through the gap, the defect's charge goes from +2 to 0, then −1, then −2. (+2/0) lies 1.19 eV above the valence-band top and 1.60 eV below the conduction-band bottom. It takes more than one electron at once (negative U), and there the charge +1 lies 0.48 eV higher. (0/−1) lies 2.25 eV above the valence-band top and 0.54 eV below the conduction-band bottom. (−1/−2) lies 2.71 eV above the valence-band top and 0.09 eV below the conduction-band bottom.", "Counting from the valence-band top, the study from r²SCAN's energies, in HSE06's gap of 2.2 eV, has (+2/0) at 0.68 eV; (0/−1) at 1.73 eV; (−1/−2) at 2.19 eV. That puts (+2/0) 1.57 eV, (0/−1) 0.51 eV and (−1/−2) 0.06 eV below HSE06's conduction-band bottom.", "At a charge of +2, its 2 nearest Ga (at first 2.29 Å away) move about 0.8 Å outwards, and its 2 nearest Ag (at first 2.56 Å away) move about 0.6 Å outwards. At a charge of 0, one Ag atom nearby moves 1.2 Å towards the site, and then has 2 S at 2.65 to 2.88 Å, 1 Ag at 2.69 Å and 2 Ga at 2.81 to 2.87 Å, while one other Ag atom moves 1.1 Å towards the site. At a charge of −1, with one unpaired electron and 46% of the atoms' spin on two Ga, one Ag atom nearby moves 1.2 Å towards the site, and then has 2 S at 2.66 to 2.84 Å, 1 Ag at 2.71 Å and 2 Ga at 2.73 to 2.82 Å, while one other Ag atom moves 1.2 Å towards the site. At a charge of −2, one Ag atom nearby moves 1.2 Å towards the site, and then has 2 Ga at 2.63 to 2.88 Å, 2 S at 2.65 to 2.89 Å and 2 Ag at 2.71 to 3.15 Å, while one other Ag atom moves 1.2 Å towards the site.", "That near the conduction-band bottom, and at so high a charge, (−1/−2) may not lie in the gap at all, given the error of the correction for the cell's size."]}, "run_times": {"this_property": ["Our DFT code, r²SCAN DFPT permittivity and Born charges with their ground state (8 atoms, 5×5×5 k-mesh, further k-points of its own for the field's response): 19 s on 16 vCPUs (AMD EPYC).", "Our DFT code, RPA@r²SCAN dielectric matrix at one q-point with its ground state (8 atoms, 4 k-points, 718 empty bands, 150 eV screening cutoff): 12 s on 16 vCPUs (AMD EPYC).", "Our DFT code, DD-RSH-CAM single point (8 atoms, 75 k-points): 46 s on 16 vCPUs (Intel Xeon).", "Our DFT code, DD-RSH-CAM's screened stand-in single point with band energies (8 atoms, 75 k-points, bands at 1 k-point): 40 s on 16 vCPUs (AMD EPYC).", "Our DFT code, r²SCAN single point (8 atoms, 75 k-points): 6 s on 4 vCPUs (AMD EPYC).", "Our DFT code, HSE06 single point with band energies (8 atoms, 75 k-points, bands at 1 k-point): 32 s on 16 vCPUs (AMD EPYC).", "Our DFT code, r²SCAN single point with band energies (8 atoms, 5×5×5 k-mesh, bands at 4 k-points): 8 s on 4 vCPUs (AMD EPYC).", "Our DFT code, r²SCAN DFPT Γ-point phonons, permittivity and Born charges with their ground state (8 atoms, 5×5×5 k-mesh, further k-points of its own for the field's response): 34 s on 16 vCPUs (AMD EPYC).", "pydefect, finite-size charge corrections, 25 runs: 2 to 5 s each on 4 vCPUs, summing to 66 s.", "Its runs, timed or not, include those on the perfect crystal, and the semilocal search for the defect's structures."]}}